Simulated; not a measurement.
{"formula": "K2PbCu(NO2)6", "space_group": "Fmmm", "property": "magnetic ordering temperature, exchange couplings and magnons", "method": {"name": "r²SCAN+U (U = 3 eV on Cu) fit to collinear orders' energies, with a classical Monte Carlo", "program": "The DFT code and UppASD 6.0.2", "known_error": "Our tests had too few crystals with such spins to give its error."}, "notes": ["The couplings are from the energies of collinear orders, with the relaxed crystal held. 15 runs were made, in cells of up to 88 atoms. The k-meshes have 16 to 32 points.", "The Curie–Weiss temperature is much rougher than an ordering temperature, and can have the wrong sign where couplings compete.", "With the same couplings, quantum spins S would have mean-field and Curie–Weiss temperatures (S + 1)/S times as large as these classical ones.", "With a U the couplings and magnons may still be too strong. Classical spins order too low, which can hide that in the temperature.", "The values leave out spin–orbit coupling.", "The remaining notes are on the crystal's structure and ground state.", "In our tests on ten oxides and oxychlorides of divalent Cu, the gap in r²SCAN with a U missed measured ones by 0.4 eV on average, and was from 1.0 too narrow to 0.4 too wide.", "r²SCAN+U can choose the wrong magnetic order, or give one to a crystal that really has none.", "Where Cu is beyond divalent, the gap and the moments can be false: r²SCAN with a U gave both to LaCuO₃, whose films are paramagnetic metals (Wang et al., arXiv:2504.07369, 2025).", "With a U, an order of the d orbitals can distort a crystal far more than it really does."], "caution": "Some of these results are doubtful; see the notes after them.", "structure": {"cell": {"a": 10.472, "b": 10.504, "c": 10.992}, "sites": [["K", "8f", 0.25, 0.25, 0.25], ["Pb", "4a", 0, 0, 0], ["Cu", "4b", 0, 0, 0.5], ["N", "8g", 0.305, 0, 0], ["N", "8h", 0, 0.3047, 0], ["N", "8i", 0, 0, 0.2898], ["O", "16m", 0, 0.1014, 0.2302], ["O", "16n", 0.2446, 0, 0.0971], ["O", "16o", 0.1019, 0.2443, 0]], "relaxed_in": "r²SCAN+U (U = 3 eV on Cu)", "starting_structure": "a measured one from the Crystallography Open Database"}, "values": {"neel_temperature_K": null}, "ground_state": {"method": "r²SCAN+U", "program": "dft", "energy_above_hull_meV_per_atom": 136, "magnetic_order": "antiferromagnetic"}, "notes_on_the_results": {"notes": ["The fit is too poor for any of the figures below to be given as a value. Such a misfit comes from couplings of more than two spins, from orbitals that are filled differently in different orders, or from longer couplings than could be fitted.", "They are fitted to E = −Σ J e·e over pairs of unit vectors, so a positive J favours parallel spins. There are 6 couplings, out to 7.6 Å, which take in those of longer bonds. Of the couplings, 5 are too small to tell from none, and taken as none. The fit misses the energies by 1.8 meV per spin, where those energies span 5.0 meV per spin. The spins are Cu 1.0 μB, by the orders' net moments.", "The chief couplings in meV, each with the first atom's number of such neighbours: Cu–Cu −0.79 (2 at 7.60 Å).", "All of one atom's couplings add up to: Cu −1.57 meV.", "Cooled in UppASD, the model ends in a spiral or canted state, 1.6 meV per spin below this order. In that state the Cu–Cu pairs at 7.60 Å that are parallel in this order have a mean cosine of −1.00. The gain is under twice what the fit misses its own energies by, so it doesn't show which state is really lower.", "In a classical Monte Carlo (UppASD) it is disordered even at a twenty-fifth of the 6.1 K of mean field, so no ordering temperature or magnons are given. Its couplings of over a twentieth of the strongest join the spins only into chains. The Curie–Weiss temperature is −6.1 K for these classical spins.", "The remaining notes are on the crystal's structure and ground state.", "The crystal's relaxation began in space group Fm-3 with 22 atoms in the primitive cell, and didn't keep that symmetry."]}, "run_times": {"this_property": ["r²SCAN+U single point, 15 runs (spin-polarised): from 30 s (44 atoms, 32 k-points) to 82 s (88 atoms, 16 k-points) on 16 vCPUs (AMD EPYC), summing to 13 min.", "UppASD, classical Heisenberg Monte Carlo temperature scan with the model's ground state (2 spins and 2 couplings per cell, supercells of some thousands of spins): 20 s on 16 vCPUs (AMD EPYC).", "Together these used 3.5 vCPU-hours."]}}